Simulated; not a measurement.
{"formula": "Tl2Ni2US4", "space_group": "C2/m", "property": "relaxed structure and formation energy", "method": {"name": "r²SCAN", "program": "dft", "known_error": "On compounds of Pa to Cm in our tests, with or without rVV10, it missed over 50 measured formation enthalpies by 0.07 to 0.08 eV per atom and 147 volumes by 2.2% on average. Its competing phases and elements may have used any of our builds. Put on one zero, their energies agreed within 0.13 meV per atom in nine of ten, but about one magnetic run in fifty ended in another state."}, "notes": ["A learned potential took the relaxation's first steps, and DFT finished it. No distortion of lower symmetry was looked for, except any that an order of spins or orbitals brings, so the crystal may be unstable against one.", "The values with spin–orbit coupling rest on a further run, with no atom moved and the spins started along c. All the others leave it out. With Pa to Cm we haven't tested the coupling's effect on the formation energy against measurement, and it can differ much between functionals and between programs.", "The hull is built from a list of measured and predicted phases of these elements, in the same method. Most of those were relaxed by a learned potential and then loosely by DFT, which in a few left the potential's cell as it was.", "In our tests the cohesive energies of 22 transition metals missed by 0.4 eV per atom on average, and a compound carries its elements' errors in proportion.", "In our tests the cohesive energies of Th to Cm missed by up to 1 eV per atom.", "Without spin–orbit coupling, which lowers free atoms of Tl, Pb, Bi and Po, the cohesive energy is too high.", "The states at the Fermi level are averaged over about 0.1 eV.", "A label such as S1 counts that element's sites, in the structure's order.", "Our list of phases has no other structure of this formula, so none was compared.", "A partly filled 5f shell has several states in r²SCAN, and a calculation can end in one that is up to 0.1 eV per atom above the lowest, with another gap and another ranking of the magnetic orders. In our tests, r²SCAN's volumes for metals with moments on uranium ran from 4% too small to 7% too large.", "The moments on uranium are the spins alone, without the orbital moment, which opposes the spin and is usually as large or larger. The real moments on uranium, and their order, may be quite different, and in many such metals they vanish.", "Uranium has no stable isotope, so this crystal is radioactive.", "DFT can miss strong correlation in the 5f bands of uranium, so the real states at the Fermi level may be quite different.", "r²SCAN can give a metal moments that are too large, or that the real one lacks, and can choose the wrong order."], "caution": "Some of these results are doubtful; see the notes after them.", "structure": {"cell": {"a": 14.088, "b": 3.884, "c": 7.667, "beta": 108.58}, "sites": [["Tl", "4i", 0.142, 0, 0.5754], ["Ni", "4i", 0.3147, 0, 0.0059], ["U", "2a", 0, 0, 0], ["S", "4i", 0.1986, 0, 0.157], ["S", "4i", 0.4704, 0, 0.2228]], "relaxed_in": "r²SCAN", "before_relaxation": {"source": "a calculated one from the Alexandria database", "space_group": "C2/m", "cell": {"a": 13.83, "b": 3.823, "c": 7.834, "beta": 108.22}, "sites": [["Tl", "4i", 0.1436, 0, 0.5849], ["Ni", "4i", 0.3187, 0, 0.0101], ["U", "2a", 0, 0, 0], ["S", "4i", 0.1965, 0, 0.1539], ["S", "4i", 0.4762, 0, 0.2212]]}}, "values": {"formation_energy_eV_per_atom": -0.893, "energy_above_hull_meV_per_atom": 29, "cohesive_energy_eV_per_atom": 4.31, "band_gap_eV": 0.0, "states_at_fermi_level_per_eV_per_atom": 0.45, "unenhanced_sommerfeld_coefficient_mJ_per_K2_per_mol_of_atoms": 1.06, "density_g_per_cm3": 7.45, "volume_Å3_per_atom": 22.09, "magnetic_order": "ferrimagnetic", "kind_of_order_is_decided_in_this_method": false, "net_moment_μB_per_formula_unit": 0.0, "formation_energy_with_spin_orbit_eV_per_atom": -0.864, "band_gap_with_spin_orbit_eV": 0.0, "states_at_fermi_level_with_spin_orbit_per_eV_per_atom": 0.52, "dimensions_of_bonding": 3, "is_polar": false, "nearest_neighbours_Å": {"Ni–S": 2.28, "U–S": 2.67, "Tl–S": 3.18}, "neighbours": {"Tl": "7 S at 3.18 to 3.57 Å, 3 Ni (1 at 3.42 and 2 at 3.63 Å) and 3 Tl (1 at 3.79 and 2 at 3.88 Å) [1 more S at 4.27 Å]", "Ni": "4 S (3 at 2.28 and 1 at 2.29 Å), 2 Ni at 2.64 Å, 2 U at 3.27 Å and 1 Tl at 3.42 Å [NiS₄ tetrahedron, angles 107 to 116°]", "U": "6 S (2 at 2.67 and 4 at 2.70 Å) and 4 Ni at 3.27 Å [US₆ octahedron, angles 86 to 94°]", "S1": "3 Ni at 2.28 Å, 1 U at 2.67 Å and 3 Tl (2 at 3.18 and 1 at 3.54 Å)", "S2": "1 Ni at 2.29 Å, 2 U at 2.70 Å and 4 Tl (2 at 3.20 and 2 at 3.57 Å)"}, "shortest_distances_of_other_pairs_Å": {"U–U": 3.88}, "lowest_mixture_of_other_formulas": [{"formula": "TlNiUS3", "space_group": "Cmcm", "share_of_atoms": 0.444, "formation_energy_eV_per_atom": -1.17, "structure_is_from": "Alexandria"}, {"formula": "Tl4US4", "space_group": "C2/m", "share_of_atoms": 0.333, "formation_energy_eV_per_atom": -0.967, "structure_is_from": "Alexandria"}, {"formula": "Ni3S2", "space_group": "R32", "share_of_atoms": 0.185, "formation_energy_eV_per_atom": -0.432, "structure_is_from": "the Materials Project"}, {"formula": "Ni", "share_of_atoms": 0.037}], "energy_above_that_mixture_meV_per_atom": 29}, "notes_on_the_results": {"notes": ["Another order lies about as low in the rougher runs, and the net moment is small, so the kind of order isn't decided.", "Through its 7 S, Tl shares faces with 3 Tl and 1 U, edges with 4 Tl, 3 Ni and 1 U, and corners with 7 Ni and 6 U. Through its 4 S, Ni shares edges with 3 Tl, 2 Ni and 2 U, and corners with 7 Tl, 2 Ni (Ni–S–Ni 116°) and 1 U. Through its 6 S, U shares faces with 2 Tl, edges with 2 Tl, 4 Ni and 2 U, and corners with 12 Tl and 2 Ni.", "The formation energy is relative to hcp Tl, ferromagnetic fcc Ni, α-U and orthorhombic S₈."]}, "run_times": {"relaxation_and_ground_state": ["The learned potential PET-OMat, first guess at the structure, which DFT may not use (9 atoms): 9 s on 4 vCPUs (AMD EPYC).", "r²SCAN single point (9 atoms, 60 k-points, spin-polarised): 97 s on 4 vCPUs (Intel Xeon).", "r²SCAN relaxation, 6 runs (spin-polarised): from 2.0 min (9 atoms, 640 k-points, 2 steps) to 6.3 min (18 atoms, 120 k-points, 9 steps) on 16 vCPUs, summing to 22 min.", "r²SCAN single point (9 atoms, 225 k-points, light settings): 23 s on 4 vCPUs (Intel Xeon).", "r²SCAN single point, 13 runs (spin-polarised, light settings): from 9 s (9 atoms, 225 k-points) to 49 s (18 atoms, 120 k-points) on 16 vCPUs, summing to 4.5 min.", "r²SCAN single point with band energies, 2 runs (9 atoms, 640 k-points, spin-polarised): 41 s (bands at 26 k-points) and 46 s (bands at 333 k-points) on 16 vCPUs.", "r²SCAN single point with density of states (9 atoms, 108 k-points, 864-point k-mesh for the density of states, spin-polarised): 22 s on 16 vCPUs (Intel Xeon).", "r²SCAN+SOC single point with density of states (9 atoms, 108 k-points, 864-point k-mesh for the density of states): 42 s on 16 vCPUs (AMD EPYC).", "Together these used 7.8 vCPU-hours."]}}